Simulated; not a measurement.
{"formula": "MgTiN2", "space_group": "R-3m", "property": "relaxed structure and formation energy", "method": {"name": "r²SCAN", "program": "dft", "known_error": "On compounds other than oxides and halides in our tests, it missed measured formation enthalpies by 0.06 eV per atom and volumes by 1.6% on average. Its competing phases and elements may have used one too. Put on one zero, their energies agreed within 0.13 meV per atom in nine of ten, but about one magnetic run in fifty ended in another state."}, "notes": ["A learned potential took the relaxation's first steps, and DFT finished it. No distortion of lower symmetry was looked for, except any that an order of spins or orbitals brings, so the crystal may be unstable against one.", "The hull is built from a list of measured and predicted phases of these elements, in the same method. Most of those were relaxed by a learned potential and then loosely by DFT, which in a few left the potential's cell as it was.", "In our tests the cohesive energies of 22 transition metals missed by 0.4 eV per atom on average, and a compound carries its elements' errors in proportion.", "The formation energy is relative to hcp Mg, ω-Ti (lower in r²SCAN than its usual form) and N₂ molecules.", "The relaxed crystal is itself among the listed phases, one from the Materials Project."], "caution": "Some of these results are doubtful; see the notes after them.", "structure": {"cell": {"a": 3.01, "c": 14.938}, "sites": [["Mg", "3a", 0, 0, 0], ["Ti", "3b", 0, 0, 0.5], ["N", "6c", 0, 0, 0.2431]], "relaxed_in": "r²SCAN", "before_relaxation": {"source": "a calculated one from the Materials Project", "space_group": "R-3m", "cell": {"a": 3.012, "c": 14.958}, "sites": [["Mg", "3a", 0, 0, 0], ["Ti", "3b", 0, 0, 0.5], ["N", "6c", 0, 0, 0.2433]]}}, "values": {"formation_energy_eV_per_atom": -1.565, "energy_above_hull_meV_per_atom": 0, "cohesive_energy_eV_per_atom": 5.56, "band_gap_eV": 0.64, "gap_is_direct": false, "least_direct_gap_eV": 1.72, "density_g_per_cm3": 4.26, "volume_Å3_per_atom": 9.77, "magnetic_order": "none", "dimensions_of_bonding": 3, "is_polar": false, "nearest_neighbours_Å": {"Ti–N": 2.08, "Mg–N": 2.2}, "neighbours": {"Mg": "6 N at 2.20 Å [MgN₆ octahedron, angles 86 to 94°]", "Ti": "6 N at 2.08 Å and 6 Ti at 3.01 Å [TiN₆ octahedron]", "N": "3 Ti at 2.08 Å and 3 Mg at 2.20 Å"}, "shortest_distances_of_other_pairs_Å": {"Mg–Mg": 3.01, "Mg–Ti": 3.04}, "lowest_mixture_of_other_formulas": [{"formula": "MgTi3N4", "space_group": "Cmmm", "share_of_atoms": 0.545, "formation_energy_eV_per_atom": -1.769, "structure_is_from": "Alexandria"}, {"formula": "Mg4TiN4", "space_group": "P-1", "share_of_atoms": 0.409, "formation_energy_eV_per_atom": -1.174, "structure_is_from": "the Materials Project"}, {"formula": "N2", "space_group": "Pa-3", "share_of_atoms": 0.045, "formation_energy_eV_per_atom": -0.016, "structure_is_from": "the Materials Project"}], "energy_above_that_mixture_meV_per_atom": -119}, "notes_on_the_results": {"notes": ["With a gap as narrow as this crystal's, r²SCAN can put the wrong valley lowest, as it does in Ge.", "Through its 6 N, Mg shares edges with 6 Mg and 6 Ti, and corners with 6 Ti. Through its 6 N, Ti shares edges with 6 Mg and 6 Ti, and corners with 6 Mg.", "Learned potentials relaxed some other structures of this formula and put them higher, and DFT didn't calculate them, so one may still be lower. The nearest are in space groups I4_1/amd and Pnma, and are estimated to lie about 40 and 45 meV per atom higher.", "No lower state came from starting with parallel or opposed spins.", "The band gap is indirect, from Γ to the zone-boundary point k = (0, 0.5, 1). The least direct gap lies at Γ. Here k is in the reciprocal axes of the conventional cell.", "At its size, the gap in r²SCAN is typically 20 to 40% too narrow, by our tests, and can be under half the real one."]}, "run_times": {"relaxation_and_ground_state": ["r²SCAN single point, 4 runs: from 3 s (4 atoms, 256 k-points, light settings) to 4 s (8 atoms, 128 k-points, spin-polarised, light settings) on 4 vCPUs, summing to 15 s.", "r²SCAN relaxation (4 atoms, 500 k-points, 6 steps): 4 s on 4 vCPUs (AMD EPYC 9R45).", "r²SCAN single point with band energies, 2 runs (4 atoms, 500 k-points): 3 s (bands at 8 k-points) and 5 s (bands at 300 k-points) on 4 vCPUs.", "Together these used 1.8 vCPU-minutes."]}}